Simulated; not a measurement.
{"material": "amorphous Sb₂₃Se₅₁S₂₆", "nominal_atomic_percent": {"S": 26.0, "Sb": 23.0, "Se": 51.0}, "how_its_cells_were_made": "A learned potential (a NEP) cooled 6 melts of about 100 atoms (starting temperature 1200 K) at 0.7 K/ps, under 0.3 GPa, and another, PET-MAD, annealed them. VASP, in r²SCAN+rVV10 without spin, then relaxed each glass's atoms and volume at 0 K. The melts were cooled under a load, which was chosen to bring six trial glasses near their measured densities. So fast a quench leaves more disorder than a real glass has, and the composition may really crystallise or unmix.", "cell": "Number 4 of 6. One cell's values scatter about the glass's.", "atoms_in_the_cell": {"S": 27, "Sb": 24, "Se": 53}, "structure": {"method": "A learned potential's quench, last relaxed in r²SCAN+rVV10 by our DFT code.", "cubic_cell_side_angstrom": 14.547, "positions_angstrom": {"S": [[3.2, 9.3, 4.25], [5.59, 11.08, 2.19], [7.37, 13.5, 4.04], [9.83, 2.7, 9.29], [13.2, 7.71, 5.64], [11.32, 12.57, 12.19], [12.87, 13.36, 1.06], [12.77, 4.81, 7.81], [6.08, 10.71, 5.68], [4.98, 3.1, 13.99], [5.73, 14.15, 13.23], [5.6, 2.25, 1.16], [11.05, 3.17, 4.42], [2.2, 7.53, 10.29], [7.94, 14.14, 10.65], [1.6, 4.79, 8.28], [9.7, 0.37, 5.83], [8.42, 3.91, 12.81], [1.23, 6.64, 3.07], [4.08, 0.3, 5.6], [11.05, 11.97, 3.69], [3.04, 4.26, 11.61], [11.12, 2.04, 14.33], [7.49, 13.04, 7.77], [12.88, 0.27, 10.13], [4.1, 5.19, 2.91], [6.43, 6.76, 11.31]], "Sb": [[10.7, 4.38, 13.67], [14.11, 8.46, 12.34], [11.3, 6.58, 6.68], [1.22, 2.88, 10.7], [5.35, 8.35, 5.34], [12.51, 10.94, 1.07], [6.96, 13.79, 1.62], [0.16, 6.74, 8.95], [4.27, 1.42, 12.27], [5.31, 8.14, 1.23], [3.88, 11.63, 3.98], [8.34, 4.35, 10.3], [7.63, 11.06, 3.71], [12.96, 7.54, 3.16], [1.52, 9.3, 0.82], [11.75, 1.6, 6.19], [3.55, 5.63, 9.57], [9.91, 13.2, 7.59], [7.61, 10.4, 8.08], [11.86, 4.09, 10.01], [10.84, 14.01, 2.32], [7.85, 6.89, 13.36], [5.95, 9.2, 11.29], [3.0, 10.18, 9.28]], "Se": [[6.24, 5.83, 0.45], [9.16, 12.5, 0.93], [0.18, 7.21, 14.51], [8.27, 10.1, 10.72], [5.88, 2.59, 10.33], [1.59, 6.31, 5.11], [6.65, 2.17, 4.38], [10.03, 7.38, 1.16], [11.55, 8.89, 12.71], [3.6, 12.61, 8.39], [1.51, 9.71, 7.21], [7.66, 0.53, 12.57], [1.68, 1.23, 12.71], [10.39, 8.22, 3.32], [12.37, 10.26, 7.79], [7.02, 9.33, 14.1], [3.09, 9.08, 13.13], [14.19, 13.78, 8.62], [14.42, 2.95, 2.93], [12.99, 4.24, 4.29], [13.17, 13.79, 12.07], [9.78, 10.81, 6.5], [7.98, 7.82, 6.59], [0.04, 10.94, 13.94], [11.38, 8.3, 8.68], [4.04, 11.19, 13.5], [10.28, 6.1, 10.43], [14.05, 9.96, 2.99], [6.65, 0.8, 9.11], [8.43, 4.25, 6.56], [2.83, 12.62, 12.1], [7.83, 1.75, 1.23], [13.21, 0.16, 4.46], [2.65, 1.48, 8.95], [7.21, 5.89, 7.7], [14.46, 10.16, 8.96], [2.57, 1.38, 2.4], [1.91, 12.24, 2.27], [2.16, 0.82, 4.64], [6.85, 7.81, 3.29], [0.72, 1.08, 7.68], [12.6, 12.59, 5.23], [13.84, 5.89, 11.27], [14.21, 3.83, 0.75], [5.16, 2.07, 6.28], [4.54, 13.12, 10.48], [5.09, 8.8, 8.62], [3.77, 5.24, 4.95], [3.35, 13.9, 1.45], [11.66, 10.65, 11.13], [7.25, 4.39, 4.48], [9.9, 5.0, 1.51], [13.34, 2.1, 13.99]]}}, "density": {"method": "The volume that VASP's r²SCAN+rVV10 gave after the learned potential's quench.", "known_error": "It was about 4% under the measured density in 32 chalcogenide glasses and films.", "g_per_cm3": 4.3}, "thermal_conductivity": {"method": "Calculated by the harmonic theory of Allen and Feldman, in r²SCAN+rVV10 without spin, by our plane-wave PAW DFT code. That relaxed the cell's atoms again at its volume, to 0.003 eV/Å, and found its force constants by perturbation theory, at 300 eV and Γ. They were interpolated to 4×4×4 wavevectors. The long-ranged forces of the Born charges are left out in this cell, where the filled and empty levels at that k-point, which may be a defect's, lie within 0.5 eV, and the levels there are smeared by 0.05 eV. A mode's diffusivity sums its couplings to the others by the heat flux, and we gave that sum's delta function a Gaussian's standard deviation of 0.37 meV, which is four spacings of the lower half of the modes. The modes have Bose–Einstein statistics, and the structure is frozen at every temperature. Anharmonicity, the long free paths of sound waves, any electrons' heat and a film's interfaces are left out.", "known_error": "It usually reads low, and it failed its check on changes. For about 35 chalcogenide glasses and films at room temperature, it gave a median of about 0.75 of the measured value, and 0.6 to 1.15 for eight in ten. Most bulk selenides read about 0.7, as did Ge₂Sb₂Te₅, the best-measured film, while one laboratory's films and two Te-rich glasses mostly read high. It followed the changes among bulk Ge–Ga–Se glasses, but among like tellurides it did worse than assuming none. Other temperatures are unchecked, and many such glasses soften or crystallise below 600 K.", "cautions": ["Some of these results are doubtful; see the notes after them."], "at_300_k_w_per_m_k": 0.143, "along_x_y_and_z_at_300_k_w_per_m_k": [0.14, 0.145, 0.142], "by_temperature_w_per_m_k": {"100 K": 0.131, "150 K": 0.138, "200 K": 0.14, "250 K": 0.142, "300 K": 0.143, "400 K": 0.143, "500 K": 0.144, "600 K": 0.144}, "notes_on_the_results": {"cautions": ["In this cell, some interpolated modes away from Γ are imaginary, and are left out."]}}, "run_times": ["r²SCAN+rVV10 relaxation, perturbation theory and Allen–Feldman sums in our DFT code (104 atoms): 1,208 s on 16 vCPUs (AMD EPYC)."]}